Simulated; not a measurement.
{"formula": "FeRh5Ir6", "space_group": "Immm", "property": "electric field gradients and quadrupole couplings", "method": {"name": "r²SCAN", "program": "dft", "known_error": "These runs use the DFT code's usual PAW data, as the ground state did."}, "notes": ["The gradients are for atoms at rest. Vzz is the tensor's principal value of largest size. A coupling is the size of eQVzz/h, for the isotope's tabulated quadrupole moment Q (Stone, IAEA, INDC(NDS)-0833, 2021). A site's number counts its element's sites in the structure's order.", "Spin–orbit coupling is left out, which can move the gradients at and beside Ir. In our tests it moved some heavy elements' by next to nothing, and Bi's in Bi₂Se₃ by over half.", "The gradients are those of the magnetic state, whose order, uneven filling of the orbitals or slight distortion can give a site a gradient or an asymmetry that the structure's symmetry forbids. Where it makes a site's atoms differ, the largest is given. An NQR line leaves out the hyperfine field of that order, which would split it.", "The remaining notes are on the crystal's structure and ground state.", "r²SCAN puts the magnetic metals Cr, Fe and Co too low in energy beside many of their compounds, so one that has been made can seem unstable, most of all where that element is among its competing phases.", "r²SCAN can give a metal moments that are too large, or that the real one lacks, and can choose the wrong order."], "caution": "Some of these results are doubtful; see the notes after them.", "structure": {"cell": {"a": 3.816, "b": 7.618, "c": 11.438}, "sites": [["Fe", "2a", 0, 0, 0], ["Rh", "2d", 0.5, 0, 0.5], ["Rh", "4i", 0, 0, 0.3339], ["Rh", "4j", 0.5, 0, 0.1656], ["Ir", "4h", 0, 0.2517, 0.5], ["Ir", "8l", 0, 0.2483, 0.1661]], "relaxed_in": "r²SCAN", "starting_structure": "a calculated one from the Alexandria database"}, "values": {"sites": {"Fe": {"Vzz_1e21_V_per_m2": -0.41, "asymmetry": 0.7}, "Rh1": {"Vzz_1e21_V_per_m2": 1.47, "asymmetry": 0.73}, "Rh2": {"Vzz_1e21_V_per_m2": -0.96, "asymmetry": 0.21}, "Rh3": {"Vzz_1e21_V_per_m2": 0.71, "asymmetry": 0.76}, "Ir1": {"Vzz_1e21_V_per_m2": -3.7, "asymmetry": 0.63, "Vzz_axis": "along c", "isotope": "191Ir", "quadrupole_coupling_size_MHz": 73.0, "highest_NQR_line_MHz": 38.9}, "Ir2": {"Vzz_1e21_V_per_m2": -2.38, "asymmetry": 0.94, "Vzz_axis": "along a", "isotope": "191Ir", "quadrupole_coupling_size_MHz": 46.9, "highest_NQR_line_MHz": 26.7}}}, "ground_state": {"method": "r²SCAN", "program": "dft", "energy_above_hull_meV_per_atom": 25, "magnetic_order": "antiferromagnetic"}, "notes_on_the_results": {"notes": ["At Ir2, a coarser mesh of k-points changes the gradient by 6%.", "By Löwdin's projections in the DFT code, Ir1's d orbitals hold 7.89 electrons, and dxy + dx²−y² − (dxz + dyz)/2 − dz² is +0.04, with z along the axis of Vzz; Ir2's d orbitals hold 7.88 electrons, and dxy + dx²−y² − (dxz + dyz)/2 − dz² is +0.03, with z along the axis of Vzz. These counts move charge from anions to cations, so they compare only between sites with like neighbours, and to about 0.03 electron. A positive imbalance makes Vzz more positive, but uneven p orbitals, which aren't counted, often outweigh it.", "The gradient at Ir1 and Ir2 is less sure than the known error says.", "At Fe, Rh1, Rh2 and Rh3, a coarser mesh of k-points may change the gradient by up to a quarter, or by 0.04 × 10²¹ V/m² where it is small.", "Where the asymmetry is near 1, Vzz's sign and axis say little."]}, "run_times": {"this_property": ["r²SCAN single point with electric field gradients (24 atoms, 528 k-points, spin-polarised): 4.4 min on 16 vCPUs (Intel Xeon).", "r²SCAN single point with electric field gradients on a coarser k-mesh as a check (24 atoms, 270 k-points, spin-polarised): 2.7 min on 16 vCPUs (Intel Xeon).", "r²SCAN single point (24 atoms, 270 k-points, spin-polarised): 2.2 min on 16 vCPUs (AMD EPYC).", "Together these used 2.5 vCPU-hours."]}}